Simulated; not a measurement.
{"formula": "KZnAuTe2", "space_group": "Cmme", "property": "electric field gradients and quadrupole couplings", "method": {"name": "r²SCAN+rVV10", "program": "dft", "known_error": "These runs use's own PAW data, which differ from the ground state's."}, "notes": ["The gradients are for atoms at rest. Vzz is the tensor's principal value of largest size. A coupling is the size of eQVzz/h, for the isotope's tabulated quadrupole moment Q (Stone, IAEA, INDC(NDS)-0833, 2021).", "Spin–orbit coupling is left out, which can move the gradients at and beside Au and Te. In our tests it moved some heavy elements' by next to nothing, and Bi's in Bi₂Se₃ by over half.", "The remaining notes are on the crystal's structure and ground state.", "The gap in r²SCAN+rVV10 is typically 20 to 30% too narrow, by our tests."], "values": {"sites": {"K": {"Vzz_1e21_V_per_m2": 1.27, "asymmetry": 0.54, "isotope": "39K", "quadrupole_coupling_size_MHz": 1.85, "highest_NQR_line_MHz": 0.97}, "Zn": {"Vzz_1e21_V_per_m2": -1.04, "asymmetry": 0.21, "isotope": "67Zn", "quadrupole_coupling_size_MHz": 3.07, "highest_NQR_line_MHz": 0.913}, "Au": {"Vzz_1e21_V_per_m2": -41.2, "asymmetry": 0.64, "Vzz_axis": "towards a neighbouring Te", "isotope": "197Au", "quadrupole_coupling_size_MHz": 545, "highest_NQR_line_MHz": 291}, "Te": {"Vzz_1e21_V_per_m2": 17.1, "asymmetry": 0.71}}}, "structure": {"cell": {"a": 6.15, "b": 14.351, "c": 7.111}, "sites": [["K", "4g", 0, 0.25, 0.2574], ["Zn", "4a", 0.25, 0, 0], ["Au", "4d", 0, 0, 0.5], ["Te", "8m", 0, 0.1111, 0.7881]], "relaxed_in": "r²SCAN+rVV10", "starting_structure": "a calculated one from the Alexandria database"}, "ground_state": {"method": "r²SCAN+rVV10", "program": "dft", "energy_above_hull_meV_per_atom": 66, "magnetic_order": "none"}, "notes_on_the_results": {"notes": ["By Löwdin's projections in the DFT code, Au's d orbitals hold 9.79 electrons, and dxy + dx²−y² − (dxz + dyz)/2 − dz² is +0.15, with z along the axis of Vzz. These counts move charge from anions to cations, so they compare only between sites with like neighbours, and to about 0.03 electron. A positive imbalance makes Vzz more positive, but uneven p orbitals, which aren't counted, often outweigh it.", "The gradient at Au is less sure than the known error says. Those of linear gold(I) were 11 to 38% too small, and those of square-planar gold(III) up to 1.9 mm/s off, most of all where the measured one is near zero."]}, "run_times": {"this_property": ["r²SCAN+rVV10 single point with electric field gradients (10 atoms, 144 k-points): 15 s on 4 vCPUs (Intel Xeon).", "r²SCAN+rVV10 single point (10 atoms, 144 k-points): 51 s on 4 vCPUs (Intel Xeon).", "Together these used 4.4 vCPU-minutes."]}}